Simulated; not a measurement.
{"formula": "NpBr2Cl3", "space_group": "Imm2", "property": "effective masses", "method": {"name": "r²SCAN+rVV10 without spin–orbit coupling or phonons, as the bare bands' conductivity masses, averaged over each edge's carriers at 300 K", "program": "The DFT code and BoltzTraP2 26.3.1"}, "notes": ["A carrier's mass is the harmonic mean over directions.", "The distance to the next band is the least at one k-point, among the states within 0.1 eV of the edge.", "The masses are averaged over magnetic domains.", "The moments are held in their order, which a real crystal may have lost at 300 K. Another order, even of nearly the same energy, can halve or double a heavy mass.", "Values are capped at 50 mₑ. A heavier mass is only rough, and the interpolation's noise can make it far too light.", "In reality an actinide's 5f bands are much changed by spin–orbit coupling and by correlation, which are left out, so the figures for any edge that is made of them are only a rough guide.", "The remaining notes are on the crystal's structure and ground state.", "A partly filled 5f shell has several states in r²SCAN, and a calculation can end in one that is up to 0.1 eV per atom above the lowest, with another gap and another ranking of the magnetic orders.", "The ground state's moments on neptunium are the spins alone, without the orbital moments that spin–orbit coupling brings. The real moments on neptunium, and their order, may be quite different, or they may vanish.", "r²SCAN puts the filled 5f levels of neptunium too high and the empty ones too low, so the real gap may be much wider than r²SCAN's, as it was by 1.5 to 2 eV in our tests of three dioxides.", "r²SCAN+rVV10 can choose the wrong magnetic order, or give one to a crystal that really has none."], "caution": "Some of these results are doubtful; see the notes after them.", "values": {"electron_mass_mₑ": 12, "electron_masses_by_direction_mₑ": {"along c": 7.0, "along b": 16, "along a": 29}, "electron_density_of_states_mass_mₑ": 8.3, "effective_density_of_conduction_states_at_300_K_per_cm3": 6e+20, "distance_to_the_next_conduction_band_of_its_spin_eV": 0.16, "hole_mass_mₑ": 11, "hole_masses_by_direction_mₑ": {"along b": 4.8, "along a": 22, "along c": "over 50"}, "hole_density_of_states_mass_mₑ": 13, "effective_density_of_valence_states_at_300_K_per_cm3": 1.2e+21, "distance_to_the_next_valence_band_of_its_spin_eV": 0.0}, "structure": {"cell": {"a": 5.363, "b": 7.304, "c": 12.014}, "sites": [["Np", "2a", 0, 0, 0], ["Br", "4d", 0, 0.2516, 0.1551], ["Cl", "2b", 0, 0.5, 0.4973], ["Cl", "4d", 0, 0.242, 0.8579]], "relaxed_in": "r²SCAN+rVV10", "starting_structure": "a calculated one from the Alexandria database"}, "ground_state": {"method": "r²SCAN+rVV10", "program": "dft", "energy_above_hull_meV_per_atom": 138, "magnetic_order": "antiferromagnetic"}, "notes_on_the_results": {"notes": ["Holes: 4.81 mₑ along b, 21.6 along a and 97 along c, with a harmonic mean of 11.3. Their density-of-states mass, with all bands and valleys, is 12.9 mₑ. At the edge's own wavevector, the next band of its spin lies 0.21 eV lower. Among the states within 0.1 eV of the edge, that vertical distance falls to zero.", "The gap of these bands, 1.17 eV, is well under HSE06's, 2.05, so their edges may be other states than the real ones, or have other shapes.", "The magnetic cell is twice as large as the crystal's primitive cell. That folds the bands, so the next band can be the same one, brought from another wavevector."], "on_the_method": {"known_error": "We have no test on magnets or on bands as narrow as its electrons' and holes', whose masses depend strongly on the functional, and whose real carriers often hop as small polarons."}}, "run_times": {"this_property": ["r²SCAN+rVV10 single point with band energies, 5 runs (12 atoms, 84 k-points, spin-polarised): from 5.8 min (bands at 42 k-points) to 7.6 min (bands at 320 k-points) on 16 vCPUs (Intel Xeon), summing to 33 min.", "BoltzTraP2, band interpolation and Boltzmann transport (12 atoms, 16 bands, 544 irreducible k-points): 6 s on 4 vCPUs (AMD EPYC).", "Together these used 8.9 vCPU-hours."]}}